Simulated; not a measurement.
{"material": "amorphous SiO₂/largely crystalline HfO₂ with an oxide layer of 75% Sc and 25% Bi", "family": "dipole layers between amorphous silica and largely crystalline hafnia", "design": {"dopant": "Bi", "codopant": "Sc", "share": 75}, "added_cations_1e14_per_cm2": {"Bi": 1.81, "Sc": 5.44}, "method": "Learned potentials made this structure. NEP89 quenched the two films, and PET-MAD relaxed them, and then, with every mass set to 25 u, melted the middle of the stack at 5000 K, held it at 3200 K for 4.5 ps, cooled it to 1400 K in 9 ps and then to 100 K, and relaxed it. r²SCAN at 500 eV (PAW, Γ point, dipole correction) then relaxed it for up to 12 steps, towards 0.12 eV/Å. Atoms tagged 0 stayed where the potentials put them, and those tagged 2 moved as one body. The undoped stacks' and crystalline oxides' values were calculated beforehand in the DFT code, with the same PAW files. A threshold shift is the vacuum step of a blank, which is the same stack with a layer of HfO₂, less this stack's.", "check_against_measurements": "This method missed its check: for six elements, differences between mean shifts were 0.32 V off, where 0.25 was allowed and predicting no change gives 0.44. That supports a large change's direction, and not its size. The other quantities are unchecked. No measured shift was compared for Bi. Measured with Sc alone, in other stacks: −0.05 V for a whole film of its oxide, with fixed charge taken out (Adachi et al., ECS Transactions 11(4), 157, 2007).", "limits": "There is no silicon channel, gate metal or fixed charge, and the layer was put at the interface by hand. The potentials have no explicit long-range electrostatics. PET-MAD's energies favour large dipoles more than r²SCAN's do, so it probably exaggerates differences between layers. The slab's free faces can set its gap. The melt's height is fixed by an assumed volume for each oxide, which the added thickness mostly repeats.", "note": "This is one small glass. Its step scatters from glass to glass by 0.6 to 1.2 V, depending on the layer, so only the mean of many is a prediction. A state's shares are as the DFT code divides it among the atoms, and another division would give other shares.", "zero_of_the_shifts": "The blank only adds HfO₂ to HfO₂, which should shift nothing, yet its vacuum step lies 0.26 ± 0.05 V from that of the stack with no layer, for an unknown cause. So the zero of these shifts is unsure by about that much, and those from the blank were mostly more negative than the measured ones.", "threshold_shift_of_all_cells_V": {"mean": -0.292, "standard_error": 0.066, "cells": 126, "mean_from_the_stack_with_no_layer": -0.022}, "r2SCAN": {"vacuum_step_hafnia_less_silica_eV": -0.725, "slab_gap_eV": 3.772, "highest_filled_state_shares": {"O": 0.95, "Si": 0.0, "Hf": 0.05, "Sc": 0.0, "Bi": 0.0}, "lowest_empty_state_shares": {"O": 0.34, "Si": 0.01, "Hf": 0.05, "Sc": 0.41, "Bi": 0.19}, "threshold_shift_V": -0.251, "largest_force_left_eV_per_angstrom": 0.061, "dopants": {"Bi": {"effective_coordination_number": 3.35, "oxygen_bond_angstrom": 2.172, "share_of_its_oxygens_on_Si": 0.0, "share_of_its_oxygens_on_Hf": 0.67}, "Sc": {"effective_coordination_number": 4.37, "oxygen_bond_angstrom": 2.029, "share_of_its_oxygens_on_Si": 0.55, "share_of_its_oxygens_on_Hf": 0.41}}, "Si_O_Si_bridges": 42, "oxygens_on_one_Si": 13, "O_O_bonds": 0}, "structure_from_the_learned_potentials": {"cell_angstrom": [10.5, 10.5, 29.0], "elements": "O O O O O O Si O Si Si Si O O O O O Si Si Si O O O O O O Si Si Si O O O Si O O O O Si O O O O Si O O O O Si Si O O Si Si O O Si O O O O O Si Si Si Si O O O Si O O O Si O O Hf O O Hf O Hf O O O Hf O Hf O O O O Hf O Hf Hf Hf Hf O O O O O O Hf O O O Hf O Hf O O O O Hf O O Hf Hf O O O Hf O O Hf O Hf O O O Hf Hf O O O Hf Hf O O O O Hf O O Sc Sc Bi Sc Sc O O O Bi Sc O O O O O O O O Sc O", "tags": "10111001101101000101001001100010000101111001000010001111001111100101010121112212222122111221211121121122211112112222121221122112211122122111222111111111111111111111", "positions_angstrom": [[8.088, 2.444, 10.048], [5.072, 6.774, 6.453], [4.713, 6.883, 9.995], [8.394, 4.371, 11.743], [0.631, 8.415, 12.048], [7.881, 7.636, 6.116], [1.552, 8.604, 6.459], [0.496, 0.419, 12.689], [3.965, 5.422, 9.791], [4.148, 9.952, 6.291], [7.404, 9.755, 10.967], [2.587, 5.127, 10.52], [2.979, 3.093, 6.361], [6.329, 0.105, 11.831], [3.766, 5.393, 8.183], [9.77, 1.144, 8.548], [4.413, 2.364, 6.592], [10.299, 1.699, 13.423], [8.202, 1.289, 8.952], [4.944, 4.275, 10.432], [1.189, 4.68, 7.942], [5.832, 3.13, 6.284], [5.62, 2.392, 12.081], [2.469, 7.542, 7.323], [9.342, 5.638, 5.395], [0.299, 6.955, 11.425], [4.891, 0.912, 11.732], [9.357, 4.074, 5.842], [6.7, 7.83, 8.308], [0.802, 9.751, 7.322], [0.828, 6.783, 9.889], [0.252, 5.694, 8.803], [4.373, 0.968, 5.744], [9.897, 6.681, 7.803], [2.63, 5.498, 5.86], [7.128, 5.889, 9.944], [3.447, 0.871, 8.745], [0.167, 2.922, 10.978], [0.563, 10.055, 10.051], [8.929, 2.025, 12.518], [0.759, 5.817, 12.464], [7.42, 2.819, 6.564], [1.883, 1.278, 8.562], [5.083, 4.968, 13.044], [0.444, 3.66, 5.754], [4.423, 2.023, 8.18], [1.805, 4.212, 6.486], [0.62, 0.262, 8.561], [7.094, 10.332, 14.662], [3.784, 10.035, 7.884], [9.432, 7.019, 6.263], [6.34, 7.835, 6.73], [6.083, 2.928, 17.839], [9.598, 4.904, 9.633], [6.268, 7.242, 9.753], [0.892, 6.474, 18.184], [8.34, 2.939, 5.156], [7.462, 1.465, 7.497], [6.759, 8.302, 10.857], [4.029, 0.737, 10.329], [4.771, 3.813, 11.983], [8.506, 5.572, 10.658], [5.382, 2.992, 16.145], [3.541, 6.37, 6.908], [8.438, 3.956, 7.24], [7.562, 10.421, 9.508], [2.795, 9.296, 5.586], [9.092, 3.01, 11.182], [5.598, 9.187, 6.166], [8.881, 9.802, 11.644], [0.24, 7.899, 5.719], [0.011, 9.828, 11.557], [7.767, 3.036, 21.826], [6.399, 1.296, 19.873], [2.246, 6.497, 19.71], [9.157, 6.886, 11.33], [7.766, 10.037, 21.827], [3.928, 1.282, 22.323], [3.648, 10.057, 18.208], [1.263, 6.531, 23.418], [7.81, 1.284, 23.783], [10.295, 6.533, 22.024], [10.294, 3.033, 22.026], [7.581, 3.01, 19.648], [2.558, 4.782, 23.794], [1.263, 3.031, 23.419], [2.417, 6.025, 14.993], [1.766, 1.149, 15.494], [0.919, 2.842, 17.927], [7.81, 4.784, 23.781], [6.518, 3.031, 23.413], [8.915, 8.248, 20.14], [9.18, 4.782, 22.311], [2.221, 2.987, 19.711], [4.921, 4.842, 18.499], [7.603, 10.008, 19.699], [0.117, 1.282, 23.839], [1.103, 4.673, 19.849], [8.878, 1.282, 20.208], [5.371, 1.281, 23.844], [4.823, 8.448, 16.321], [6.647, 2.771, 15.161], [1.264, 10.031, 23.419], [0.116, 4.783, 23.84], [2.517, 6.535, 21.837], [9.0, 9.995, 18.246], [10.17, 4.792, 18.374], [8.911, 4.791, 20.105], [5.811, 10.088, 16.062], [10.293, 10.032, 22.028], [8.911, 6.548, 18.15], [3.644, 1.248, 20.207], [5.041, 10.032, 22.031], [6.517, 6.531, 23.412], [2.558, 1.285, 23.796], [5.37, 8.281, 23.844], [4.91, 8.164, 18.433], [9.18, 1.282, 22.311], [1.132, 1.25, 20.001], [2.515, 3.036, 21.836], [7.768, 6.536, 21.826], [7.557, 6.544, 19.677], [3.629, 6.518, 18.236], [2.558, 8.284, 23.793], [3.93, 8.282, 22.322], [6.128, 6.536, 18.211], [10.207, 8.229, 18.357], [5.37, 4.782, 23.844], [7.81, 8.283, 23.781], [0.346, 8.271, 16.273], [2.276, 10.03, 19.756], [4.864, 1.315, 18.577], [0.116, 8.281, 23.841], [5.041, 3.032, 22.031], [3.671, 3.027, 18.323], [6.517, 10.031, 23.413], [9.181, 8.282, 22.311], [3.256, 3.227, 12.351], [8.946, 2.985, 18.184], [3.648, 8.284, 20.144], [5.042, 6.531, 22.03], [3.928, 4.781, 22.323], [2.515, 10.038, 21.837], [3.628, 4.815, 20.181], [0.457, 2.751, 15.953], [7.425, 1.567, 13.939], [0.417, 6.404, 15.008], [4.152, 5.21, 14.78], [2.931, 1.918, 13.967], [6.396, 8.348, 19.87], [9.529, 1.613, 14.854], [4.001, 0.543, 13.028], [2.085, 9.65, 16.244], [10.142, 1.233, 18.65], [10.441, 4.668, 16.224], [0.932, 2.86, 13.668], [4.843, 1.317, 16.401], [6.408, 4.683, 19.858], [6.266, 10.074, 17.984], [1.024, 10.123, 18.001], [4.003, 3.167, 15.052], [5.171, 4.667, 16.433], [1.54, 4.096, 11.786], [1.119, 8.327, 19.847]]}, "structure_after_r2SCAN": {"cell_angstrom": [10.5, 10.5, 29.0], "elements": "O O O O O O Si O Si Si Si O O O O O Si Si Si O O O O O O Si Si Si O O O Si O O O O Si O O O O Si O O O O Si Si O O Si Si O O Si O O O O O Si Si Si Si O O O Si O O O Si O O Hf O O Hf O Hf O O O Hf O Hf O O O O Hf O Hf Hf Hf Hf O O O O O O Hf O O O Hf O Hf O O O O Hf O O Hf Hf O O O Hf O O Hf O Hf O O O Hf Hf O O O Hf Hf O O O O Hf O O Sc Sc Bi Sc Sc O O O Bi Sc O O O O O O O O Sc O", "tags": "10111001101101000101001001100010000101111001000010001111001111100101010121112212222122111221211121121122211112112222121221122112211122122111222111111111111111111111", "positions_angstrom": [[8.04, 2.443, 10.035], [5.072, 6.774, 6.453], [4.728, 6.813, 10.014], [8.355, 4.347, 11.744], [0.668, 8.348, 12.022], [7.881, 7.636, 6.116], [1.552, 8.604, 6.459], [0.559, 0.384, 12.519], [3.946, 5.368, 9.802], [4.148, 9.952, 6.291], [7.447, 9.683, 10.942], [2.567, 5.058, 10.536], [2.979, 3.093, 6.361], [6.408, 0.025, 11.866], [3.766, 5.393, 8.183], [9.77, 1.144, 8.548], [4.413, 2.364, 6.592], [10.223, 1.532, 13.323], [8.202, 1.289, 8.952], [4.892, 4.19, 10.421], [1.189, 4.68, 7.942], [5.832, 3.13, 6.284], [5.541, 2.248, 11.955], [2.469, 7.542, 7.323], [9.342, 5.638, 5.395], [0.302, 6.89, 11.42], [4.904, 0.76, 11.683], [9.357, 4.074, 5.842], [6.7, 7.83, 8.308], [0.802, 9.751, 7.322], [0.848, 6.76, 9.885], [0.252, 5.694, 8.803], [4.373, 0.968, 5.744], [9.897, 6.681, 7.803], [2.63, 5.498, 5.86], [7.142, 5.837, 9.898], [3.447, 0.871, 8.745], [0.076, 2.867, 11.049], [0.559, 9.958, 9.982], [8.82, 1.912, 12.517], [0.726, 5.734, 12.44], [7.42, 2.819, 6.564], [1.883, 1.278, 8.562], [4.862, 4.696, 13.074], [0.444, 3.66, 5.754], [4.423, 2.023, 8.18], [1.805, 4.212, 6.486], [0.62, 0.262, 8.561], [7.057, 9.642, 14.633], [3.784, 10.035, 7.884], [9.432, 7.019, 6.263], [6.34, 7.835, 6.73], [5.927, 2.18, 17.704], [9.616, 4.881, 9.624], [6.273, 7.186, 9.738], [0.711, 5.761, 18.085], [8.34, 2.939, 5.156], [7.462, 1.465, 7.497], [6.776, 8.246, 10.836], [4.053, 0.614, 10.276], [4.634, 3.606, 11.929], [8.511, 5.526, 10.642], [5.256, 2.312, 16.002], [3.541, 6.37, 6.908], [8.438, 3.956, 7.24], [7.597, 10.398, 9.508], [2.795, 9.296, 5.586], [8.996, 2.948, 11.235], [5.598, 9.187, 6.166], [8.914, 9.72, 11.643], [0.24, 7.899, 5.719], [0.044, 9.732, 11.488], [7.558, 2.298, 21.701], [6.197, 0.56, 19.731], [2.071, 5.782, 19.58], [9.162, 6.848, 11.3], [7.557, 9.299, 21.702], [3.719, 0.544, 22.198], [3.451, 9.334, 18.018], [1.054, 5.793, 23.294], [7.601, 0.546, 23.658], [10.086, 5.795, 21.9], [10.085, 2.295, 21.902], [7.392, 2.269, 19.527], [2.348, 4.044, 23.67], [1.054, 2.293, 23.294], [2.173, 5.324, 14.952], [1.689, 0.597, 15.345], [0.765, 2.139, 17.869], [7.601, 4.045, 23.657], [6.308, 2.292, 23.288], [8.716, 7.519, 20.02], [8.971, 4.044, 22.186], [2.047, 2.271, 19.597], [4.751, 4.112, 18.398], [7.406, 9.285, 19.57], [-0.092, 0.543, 23.714], [0.925, 3.957, 19.759], [8.672, 0.546, 20.085], [5.162, 0.542, 23.719], [4.679, 7.704, 16.153], [6.522, 2.079, 15.018], [1.054, 9.292, 23.294], [-0.093, 4.045, 23.716], [2.308, 5.797, 21.712], [8.822, 9.271, 18.136], [9.98, 4.086, 18.31], [8.708, 4.069, 19.996], [5.654, 9.37, 15.905], [10.084, 9.293, 21.903], [8.729, 5.838, 18.044], [3.467, 0.505, 20.054], [4.832, 9.293, 21.906], [6.308, 5.792, 23.287], [2.349, 0.547, 23.671], [5.161, 7.542, 23.719], [4.732, 7.433, 18.288], [8.971, 0.544, 22.186], [0.943, 0.53, 19.912], [2.306, 2.298, 21.711], [7.559, 5.797, 21.701], [7.371, 5.825, 19.564], [3.451, 5.78, 18.089], [2.349, 7.546, 23.668], [3.721, 7.543, 22.197], [5.949, 5.814, 18.109], [10.019, 7.513, 18.248], [5.161, 4.043, 23.719], [7.6, 7.545, 23.656], [0.205, 7.591, 16.19], [2.094, 9.326, 19.623], [4.685, 0.592, 18.412], [-0.093, 7.542, 23.716], [4.832, 2.293, 21.906], [3.501, 2.309, 18.191], [6.308, 9.292, 23.288], [8.972, 7.543, 22.186], [3.14, 2.92, 12.225], [8.78, 2.26, 18.085], [3.458, 7.565, 19.991], [4.833, 5.792, 21.905], [3.719, 4.043, 22.198], [2.306, 9.299, 21.712], [3.437, 4.086, 20.056], [0.398, 2.15, 15.919], [7.471, 0.882, 13.924], [0.171, 5.748, 14.991], [3.999, 4.728, 14.847], [2.774, 1.481, 13.81], [6.196, 7.638, 19.739], [9.491, 1.095, 14.711], [4.016, 0.24, 12.912], [1.929, 9.068, 16.108], [9.96, 0.517, 18.548], [10.245, 3.998, 16.206], [0.828, 2.656, 13.73], [4.7, 0.624, 16.226], [6.222, 3.94, 19.744], [6.079, 9.348, 17.83], [0.854, 9.477, 17.859], [3.893, 2.605, 14.94], [5.103, 3.982, 16.357], [1.514, 4.001, 11.807], [0.93, 7.637, 19.712]]}, "run_times": ["melt and quench of 2 cells with the learned potential PET-MAD, 64 runs (164 atoms): 3,296 to 5,388 s each on 4 vCPUs (AMD EPYC).", "r²SCAN relaxation, 126 runs (164 atoms): 92 to 1,962 s each on 16 vCPUs (AMD EPYC, Intel Xeon).", "HSE06 single point, 4 runs (164 atoms): 405 to 858 s each on 16 vCPUs (AMD EPYC, Intel Xeon)."]}